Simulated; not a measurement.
{"formula": "CuWO4", "space_group": "P-1", "property": "band gap", "method": {"name": "HSE06, without phonons or spin–orbit coupling, but for the values that name the coupling", "program": "dft", "known_error": "In our tests on nine magnetic oxides of copper, HSE06's gap was always wider than the measured one, by 1.4 eV on average."}, "notes": ["Whether the gap is direct is judged in the zone of the magnetic cell, which is twice as large as the crystal's primitive cell and folds its bands.", "Excitations within a partly filled d shell can absorb light far below this gap.", "That is with the moments along c, and is only an estimate, since a magnet's band edges may be other states in the two methods.", "The remaining notes are on the crystal's structure and ground state.", "A crystal with this formula and space group has been made, but this one began from another, predicted structure, and needn't have the same arrangement of atoms.", "r²SCAN can choose the wrong magnetic order, or give one to a crystal that really has none."], "structure": {"cell": {"a": 4.912, "b": 5.89, "c": 6.534, "alpha": 74.04, "beta": 91.72, "gamma": 70.98}, "sites": [["Cu", "2i", 0.1516, 0.2895, 0.1913], ["W", "2i", 0.3284, 0.3462, 0.6414], ["O", "2i", 0.0522, 0.2828, 0.4793], ["O", "2i", 0.1513, 0.3783, 0.8838], ["O", "2i", 0.4145, 0.957, 0.2545], ["O", "2i", 0.4515, 0.4478, 0.3432]], "relaxed_in": "r²SCAN", "starting_structure": "a calculated one from the Alexandria database"}, "values": {"band_gap_eV": 3.91, "gap_type": "indirect, but nearly direct", "least_direct_gap_eV": 3.93, "band_gap_with_spin_orbit_eV": 3.9, "sizes_of_the_largest_moments_within_atomic_spheres_μB": {"Cu": 0.76}}, "measured": ["Measured on CuWO4 (triclinic, wolframite-related, P-1): band gap 2.3 eV (300 K, optical absorption).", "Measured on CuWO4 (phase not stated): band gap 2.3 eV (approximate, n-type).", "Measured on CuWO4 (triclinic cuproscheelite, P-1): ordered moment 0.67 μB (for Cu)."], "ground_state": {"method": "r²SCAN", "program": "dft", "energy_above_hull_meV_per_atom": 45, "band_gap_eV": 1.67, "band_gap_with_spin_orbit_eV": 1.66, "magnetic_order": "antiferromagnetic"}, "notes_on_the_results": {"notes": ["The gap with spin–orbit coupling is HSE06's, less the 0.01 eV that the coupling takes from the gap in r²SCAN on this structure.", "The remaining notes are on the crystal's structure and ground state.", "Another structure of this formula, a measured one (COD 2101692) in space group P-1 too but with its atoms arranged differently, lies 40 meV per atom below the crystal."]}, "run_times": {"this_property": ["HSE06 single point with band energies (24 atoms, 24 k-points, bands at 7 k-points, spin-polarised): 82 s on 16 vCPUs (AMD EPYC)."]}}